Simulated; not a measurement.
{"formula": "K3Cu3Nb2S8", "space_group": "C2/c", "property": "band gap", "method": {"name": "HSE06, without phonons or spin–orbit coupling, but for the values that name the coupling", "program": "dft", "known_error": "In our tests on nine compounds of Cu with an early transition metal, HSE06 was usually too wide, by 0.3 eV on average, and in two such oxides of Ag it was within 0.25."}, "notes": ["HSE06's band edges were sought on its k-mesh, at points where the ground state's bands lie at or near their edges, and where its own levels pointed to a narrower gap. So a place that symmetry doesn't fix is usually taken from those bands, and is only rough.", "Coordinates of k are in the reciprocal axes of the conventional cell."], "structure": {"cell": {"a": 23.25, "b": 5.508, "c": 14.229, "beta": 121.36}, "sites": [["K", "4a", 0, 0, 0], ["K", "8f", 0.1879, 0.4734, 0.0913], ["Cu", "4e", 0, 0.73, 0.25], ["Cu", "8f", 0.1232, 0.226, 0.2817], ["Nb", "8f", 0.1276, 0.2743, 0.7818], ["S", "8f", 0.0376, 0.4872, 0.1593], ["S", "8f", 0.0915, 0.0366, 0.8751], ["S", "8f", 0.1581, 0.0195, 0.6878], ["S", "8f", 0.2134, 0.4737, 0.3944]], "relaxed_in": "r²SCAN+rVV10", "starting_structure": "a calculated one from the Materials Project"}, "values": {"band_gap_eV": 2.86, "gap_type": "indirect", "valence_top_at": "zone-boundary point k = (0.5, 0.5, 0)", "conduction_bottom_at": "zone-boundary point k = (1, 0, 0)", "least_direct_gap_eV": 3.01, "least_direct_gap_at": "near k = (0.11, 0.48, 0.07)", "band_gap_with_spin_orbit_eV": 2.85}, "ground_state": {"method": "r²SCAN+rVV10", "program": "dft", "energy_above_hull_meV_per_atom": 0, "band_gap_eV": 2.06, "magnetic_order": "none"}, "notes_on_the_results": {"notes": ["The gap with spin–orbit coupling is HSE06's, less the 0.01 eV that the coupling takes from the gap in r²SCAN on this structure."]}, "run_times": {"this_property": ["HSE06 single point with band energies (32 atoms, 16 k-points, bands at 5 k-points): 41 s on 32 vCPUs (AMD EPYC).", "r²SCAN single point (32 atoms, 16 k-points): 24 s on 4 vCPUs (AMD EPYC).", "r²SCAN single point (32 atoms, 60 k-points): 20 s on 16 vCPUs (AMD EPYC).", "r²SCAN single point with band energies, 3 runs (32 atoms, 16 k-points): from 27 s (bands at 33 k-points) to 37 s (bands at 60 k-points) on 16 vCPUs (AMD EPYC), summing to 93 s.", "r²SCAN+SOC single point with band energies (32 atoms, 16 k-points, with a search for the band edges over many further k-points): 54 s on 16 vCPUs (AMD EPYC).", "Together these used 68 vCPU-minutes.", "Of these, the runs added for a study of the band edges with spin–orbit coupling (methods run: r²SCAN, r²SCAN+SOC) used 46 vCPU-minutes.", "A calculation may also rest on runs that weren't added for it."]}}